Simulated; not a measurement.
{"formula": "C10H16Ga2", "space_group": "P2_1/c", "property": "effective masses", "method": {"name": "r²SCAN+rVV10 without spin–orbit coupling or phonons, as the bare bands' conductivity masses, averaged over each edge's carriers at 300 K", "program": "The DFT code and BoltzTraP2 26.3.1"}, "notes": ["A carrier's mass is the harmonic mean over directions.", "The distance to the next band is the least at one k-point, among the states within 0.1 eV of the edge.", "Coordinates of k are in the reciprocal axes of the conventional cell.", "The remaining notes are on the crystal's structure and ground state.", "In a crystal of molecules, the gap in r²SCAN+rVV10 was typically 35 to 45% narrower than by G₀W₀ in our tests."], "caution": "Some of these results are doubtful; see the notes after them.", "structure": {"cell": {"a": 5.606, "b": 14.624, "c": 7.464, "beta": 124.2}, "sites": [["Ga", "4e", 0.0536, 0.1364, 0.0996], ["C", "4e", 0.0433, 0.7355, 0.6108], ["C", "4e", 0.2181, 0.0241, 0.8411], ["C", "4e", 0.2657, 0.5557, 0.4616], ["C", "4e", 0.4331, 0.1185, 0.3681], ["C", "4e", 0.4474, 0.0782, 0.8793], ["H", "4e", -0.0013, 0.0435, 0.7123], ["H", "4e", 0.0604, 0.2003, 0.4706], ["H", "4e", 0.0344, 0.215, 0.7898], ["H", "4e", 0.2752, 0.7471, 0.717], ["H", "4e", 0.4184, 0.0738, 0.4788], ["H", "4e", 0.4015, 0.1395, 0.7826], ["H", "4e", 0.4176, 0.5879, 0.1648], ["H", "4e", 0.4768, 0.6838, 0.0511]], "relaxed_in": "r²SCAN+rVV10", "starting_structure": "a measured one from the Crystallography Open Database"}, "values": {"electron_mass_mₑ": 1.5, "electron_masses_by_direction_mₑ": {"along a": 0.67, "along b": 2.5, "normal to the ab plane": 8.0}, "electron_density_of_states_mass_mₑ": 2.0, "effective_density_of_conduction_states_at_300_K_per_cm3": 6.8e+19, "conduction_bottom_at": "Γ", "distance_to_the_next_conduction_band_eV": 0.0, "hole_mass_mₑ": 4.2, "hole_masses_by_direction_mₑ": {"at 3° from the normal to the bc plane": 1.7, "along b": 13, "at 3° from c": 16}, "hole_density_of_states_mass_mₑ": 7.9, "effective_density_of_valence_states_at_300_K_per_cm3": 5.6e+20, "valence_top_at": "zone-boundary point k = (0.5, 0, 0)", "distance_to_the_next_valence_band_eV": 0.0}, "ground_state": {"method": "r²SCAN+rVV10", "program": "dft", "energy_above_hull_meV_per_atom": 149, "magnetic_order": "none"}, "notes_on_the_results": {"notes": ["The valence band comes within 0.02 eV of its top at Γ too.", "HSE06 puts the valence top near k = (0.5, 0, −0.17), so the holes' masses may differ from these.", "The remaining notes are on the crystal's structure and ground state.", "Its volume ends 8% smaller than in the measured structure from which it began. The calculation leaves out thermal and zero-point expansion."], "on_the_method": {"known_error": "We have no test on crystals of molecules or on bands as narrow as its holes', whose masses depend strongly on the functional, and whose real carriers often hop as small polarons."}}, "run_times": {"this_property": ["r²SCAN+rVV10 single point with band energies, 6 runs (56 atoms, 18 k-points): from 11 s (bands at 5 k-points) to 46 s (bands at 320 k-points) on 16 vCPUs (AMD EPYC), summing to 3.2 min.", "BoltzTraP2, band interpolation and Boltzmann transport (56 atoms, 8 bands, 543 irreducible k-points): 15 s on 4 vCPUs (Intel Xeon).", "Together these used 53 vCPU-minutes."]}}